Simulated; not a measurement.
{"formula": "Co2GeF8", "space_group": "P-1", "property": "infrared spectrum", "method": {"name": "r²SCAN+U (U = 2.3 eV on Co), from the harmonic vibrations at Γ and the Born charges, with those charges from Berry phases, and with the electronic permittivity in HSE06", "program": "dft", "known_error": "In our tests of r²SCAN on 200 measured infrared and Raman lines of 41 crystals, half of the frequencies were within 1.6% and nine in ten within 7%, soft ones worst, but no intensity was compared with a measurement; none of those tests was on a magnet."}, "notes": ["In our tests HSE06's electronic permittivity was 5% below the measured one in MnO, and 7 to 25% below PBEsol+U's in four oxides.", "By symmetry, the optical modes are 15Ag, seen in Raman spectra alone; and 15Au, seen in infrared spectra alone.", "Only a few kinds of bond are examined in naming a mode's motion, so it may also stretch others.", "The lines are at their harmonic, transverse frequencies. Stability away from Γ wasn't calculated. Intensities are areas, averaged over directions and for a mole of the formula as it's written. A relative one has the largest as 100, and is null where symmetry forbids the line. Only the main shares of the kinetic energy are given.", "The remaining notes are on the crystal's structure and ground state.", "The crystal's structure is within 0.1 Å of space group C2/m.", "In our tests on five chlorides and bromides, the gap in r²SCAN with a U was up to 1.5 eV too narrow. We have tested no fluoride, whose gap may be several eV too narrow.", "r²SCAN+U can choose the wrong magnetic order, or give one to a crystal that really has none.", "With a U, an order of the d orbitals can distort a crystal far more than it really does."], "caution": "Some of these results are doubtful; see the notes after them.", "values": {"infrared_active_lines": 15, "strongest_line_cm-1": 586, "its_intensity_km_per_mol": 451, "total_intensity_km_per_mol": 2780, "highest_polar_longitudinal_frequency_cm-1": 690, "lines": [{"frequency_cm-1": 84, "symmetry": "Ag", "relative_intensity": null, "raman_active": true, "kinetic_energy": "F 98%"}, {"frequency_cm-1": 93, "symmetry": "Au", "relative_intensity": 10, "raman_active": false, "kinetic_energy": "Co 48%, F 32%, Ge 20%"}, {"frequency_cm-1": 116, "symmetry": "Ag", "relative_intensity": null, "raman_active": true, "kinetic_energy": "F 83%, Co 17%"}, {"frequency_cm-1": 140, "symmetry": "Ag", "relative_intensity": null, "raman_active": true, "kinetic_energy": "Co 64%, F 36%"}, {"frequency_cm-1": 156, "symmetry": "Ag", "relative_intensity": null, "raman_active": true, "kinetic_energy": "Co 85%"}, {"frequency_cm-1": 180, "symmetry": "Au", "relative_intensity": 16, "raman_active": false, "kinetic_energy": "F 57%, Co 32%"}, {"frequency_cm-1": 185, "symmetry": "Au", "relative_intensity": 2, "raman_active": false, "kinetic_energy": "F 83%"}, {"frequency_cm-1": 202, "symmetry": "Au", "relative_intensity": 41, "raman_active": false, "kinetic_energy": "F 74%, Co 26%"}, {"frequency_cm-1": 205, "symmetry": "Ag", "relative_intensity": null, "raman_active": true, "kinetic_energy": "F 99%"}, {"frequency_cm-1": 241, "symmetry": "Au", "relative_intensity": 39, "raman_active": false, "kinetic_energy": "F 87%"}, {"frequency_cm-1": 250, "symmetry": "Ag", "relative_intensity": null, "raman_active": true, "kinetic_energy": "Co 60%, F 40%"}, {"frequency_cm-1": 268, "symmetry": "Au", "relative_intensity": 90, "raman_active": false, "kinetic_energy": "F 83%"}, {"frequency_cm-1": 271, "symmetry": "Ag", "relative_intensity": null, "raman_active": true, "kinetic_energy": "F 66%, Co 34%"}, {"frequency_cm-1": 303, "symmetry": "Ag", "relative_intensity": null, "raman_active": true, "kinetic_energy": "F 92%"}, {"frequency_cm-1": 311, "symmetry": "Au", "relative_intensity": 37, "raman_active": false, "kinetic_energy": "F 64%, Ge 36%"}, {"frequency_cm-1": 312, "symmetry": "Ag", "relative_intensity": null, "raman_active": true, "kinetic_energy": "F 94%"}, {"frequency_cm-1": 320, "symmetry": "Au", "relative_intensity": 12, "raman_active": false, "kinetic_energy": "F 89%"}, {"frequency_cm-1": 326, "symmetry": "Au", "relative_intensity": 24, "raman_active": false, "kinetic_energy": "F 75%, Co 18%"}, {"frequency_cm-1": 327, "symmetry": "Ag", "relative_intensity": null, "raman_active": true, "kinetic_energy": "F 96%"}, {"frequency_cm-1": 334, "symmetry": "Au", "relative_intensity": 4, "raman_active": false, "kinetic_energy": "F 60%, Ge 31%"}, {"frequency_cm-1": 359, "symmetry": "Au", "relative_intensity": 48, "raman_active": false, "kinetic_energy": "F 62%, Ge 32%"}, {"frequency_cm-1": 382, "symmetry": "Ag", "relative_intensity": null, "raman_active": true, "kinetic_energy": "F 93%"}, {"frequency_cm-1": 400, "symmetry": "Ag", "relative_intensity": null, "raman_active": true, "kinetic_energy": "F 92%"}, {"frequency_cm-1": 415, "symmetry": "Au", "relative_intensity": 28, "raman_active": false, "kinetic_energy": "F 65%, Co 25%"}, {"frequency_cm-1": 480, "symmetry": "Ag", "relative_intensity": null, "raman_active": true, "kinetic_energy": "F 99%", "motion": "stretches Ge–F"}, {"frequency_cm-1": 480, "symmetry": "Ag", "relative_intensity": null, "raman_active": true, "kinetic_energy": "F 99%", "motion": "stretches Ge–F"}, {"frequency_cm-1": 586, "symmetry": "Au", "relative_intensity": 100, "raman_active": false, "kinetic_energy": "F 78%, Ge 22%", "motion": "stretches Ge–F"}, {"frequency_cm-1": 596, "symmetry": "Au", "relative_intensity": 77, "raman_active": false, "kinetic_energy": "F 78%, Ge 22%", "motion": "stretches Ge–F"}, {"frequency_cm-1": 614, "symmetry": "Au", "relative_intensity": 88, "raman_active": false, "kinetic_energy": "F 79%, Ge 20%", "motion": "stretches Ge–F"}, {"frequency_cm-1": 653, "symmetry": "Ag", "relative_intensity": null, "raman_active": true, "kinetic_energy": "F 99%", "motion": "stretches Ge–F"}]}, "structure": {"cell": {"a": 4.255, "b": 5.566, "c": 5.596, "alpha": 73.04, "beta": 88.71, "gamma": 88.12}, "sites": [["Co", "2i", 0.2553, 0.3744, 0.3792], ["Ge", "1a", 0, 0, 0], ["F", "2i", 0.2205, 0.0938, 0.7097], ["F", "2i", 0.2275, 0.7107, 0.0979], ["F", "2i", 0.2562, 0.6003, 0.604], ["F", "2i", 0.2591, 0.1576, 0.1504]], "relaxed_in": "r²SCAN+U (U = 2.3 eV on Co)", "starting_structure": "a calculated one from the Alexandria database"}, "ground_state": {"method": "r²SCAN+U", "program": "dft", "energy_above_hull_meV_per_atom": 68, "magnetic_order": "antiferromagnetic"}, "notes_on_the_results": {"notes": ["The second strongest line, at 268 cm⁻¹, is 90% as strong as the strongest, so a small error could make them change places.", "The Born charges, as means over directions and each element's atoms, are 2.31 for Co, 3.84 for Ge and −1.06 for F. A line's dipole needn't follow from the mean Born charges, since their principal values run from −1.78 to −0.65 for F.", "The remaining notes are on the crystal's structure and ground state.", "The crystal's relaxation began in space group C2/m with 11 atoms in the primitive cell, and didn't keep that symmetry."]}, "run_times": {"this_property": ["r²SCAN+U finite-difference Γ-point phonons with their ground state (22 atoms, 36 k-points, spin-polarised): 91 min on 16 vCPUs (Intel Xeon).", "r²SCAN+U single point with Berry-phase polarisation, 34 runs (22 atoms, 4×4×4 k-mesh, spin-polarised): 16 to 77 s each on 16 vCPUs, summing to 29 min.", "HSE06 single point (22 atoms, 12 k-points, spin-polarised): 6.7 min on 16 vCPUs (Intel Xeon).", "HSE06 DFPT permittivity and Born charges with their ground state (22 atoms, 12 k-points, further k-points of its own for the field's response, spin-polarised): 11 min on 16 vCPUs (Intel Xeon).", "Together these used 36 vCPU-hours."]}}